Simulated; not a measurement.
{"formula": "Li2BeH4", "space_group": "P2_1/c", "property": "effective masses", "method": {"name": "r²SCAN without spin–orbit coupling or phonons, as the bare bands' conductivity masses, averaged over each edge's carriers at 300 K", "program": "The DFT code and BoltzTraP2 26.3.1", "known_error": "In our tests against HSE06 with spin–orbit coupling, r²SCAN's mean masses were 8% off for the electrons of 12 semiconductors and 13% off for the holes of nine, which were mostly too light."}, "notes": ["A carrier's mass is the harmonic mean over directions.", "The distance to the next band is the least at one k-point, among the states within 0.1 eV of the edge.", "The remaining notes are on the crystal's structure and ground state.", "The gap in r²SCAN is typically 20 to 30% too narrow, by our tests."], "caution": "The crystal's structure or ground state is in some doubt; see the notes after the results.", "structure": {"cell": {"a": 6.959, "b": 8.258, "c": 8.187, "beta": 92.92}, "sites": [["Li", "4e", 0.0807, 0.073, 0.2943], ["Li", "4e", 0.1822, 0.0749, 0.9414], ["Li", "4e", 0.3422, 0.0902, 0.5906], ["Li", "4e", 0.379, 0.7151, 0.5888], ["Be", "4e", 0.0158, 0.7068, 0.9349], ["Be", "4e", 0.4663, 0.0696, 0.2001], ["H", "4e", 0.0395, 0.1302, 0.7165], ["H", "4e", 0.0517, 0.6248, 0.4093], ["H", "4e", 0.1509, 0.2032, 0.4703], ["H", "4e", 0.1678, 0.6277, 0.027], ["H", "4e", 0.2824, 0.4954, 0.6504], ["H", "4e", 0.4014, 0.0585, 0.8259], ["H", "4e", 0.4733, 0.0921, 0.374], ["H", "4e", 0.4868, 0.717, 0.3781]], "relaxed_in": "r²SCAN", "starting_structure": "a measured one, of the deuterated compound, from the Crystallography Open Database"}, "values": {"electron_mass_mₑ": 0.71, "electron_masses_by_direction_mₑ": {"at 23° from a": 0.46, "along b": 0.79, "at 16° from [101]": 1.2}, "electron_density_of_states_mass_mₑ": 0.73, "effective_density_of_conduction_states_at_300_K_per_cm3": 1.6e+19, "conduction_bottom_at": "Γ", "distance_to_the_next_conduction_band_eV": 0.64, "hole_mass_mₑ": 1.6, "hole_masses_by_direction_mₑ": {"at 9° from c": 0.8, "at 9° from the normal to the bc plane": 3.5, "along b": 3.5}, "hole_density_of_states_mass_mₑ": 2.3, "effective_density_of_valence_states_at_300_K_per_cm3": 8.9e+19, "valence_top_at": "Γ", "distance_to_the_next_valence_band_eV": 0.0}, "ground_state": {"method": "r²SCAN", "program": "dft", "energy_above_hull_meV_per_atom": 0, "magnetic_order": "none"}, "notes_on_the_results": {"notes": ["The remaining notes are on the crystal's structure and ground state.", "Learned potentials relaxed some other structures of this formula and put them higher, and DFT didn't calculate them, so one may still be lower."]}, "run_times": {"this_property": ["r²SCAN single point with band energies, 5 runs (56 atoms, 24 k-points): from 9 s (bands at 40 k-points) to 26 s (bands at 256 k-points) on 16 vCPUs (AMD EPYC), summing to 96 s.", "BoltzTraP2, band interpolation and Boltzmann transport (56 atoms, 8 bands, 515 irreducible k-points): 6 s on 4 vCPUs (AMD EPYC).", "Together these used 26 vCPU-minutes."]}}